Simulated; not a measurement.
{"conductor": "NiSi2 (fluorite)", "space_group": "Fm-3m (225)", "shape": "a free-standing wire along [110]", "atoms_in_the_bare_cut's_repeat": "Ni3Si6", "nominal_diameter_nm_at_r²SCAN's_lattice": 0.63, "series": ["The wires of NiSi2 (fluorite) along [110]"], "about": "The ballistic conductance counts the channels that are open along the current, with the atoms at rest. It's the most that this perfect periodic structure could pass, with ideal contacts, and isn't a resistivity: a real line conducts far less once it's longer than a mean free path, and roughness can scatter its surface's states most.", "method": "Plane-wave PAW DFT in VASP, in r²SCAN, PBEsol and RPBE, at 450 eV, with the datasets Si and Ni, about 11 Å of vacuum and no dipole correction. The structure is r²SCAN's, and in PBEsol and RPBE it's scaled evenly to that method's own bulk volume, without being relaxed again. The self-consistent run, which gives the work function, has a Gaussian smearing of 0.06 eV, and k-points that span 60 Å or more. In its fixed potential we took the bands and their slopes at 81 k-points in r²SCAN, on a mesh that is 9 times as fine near the Fermi level. Our own script then continued each level linearly across its cell of that mesh, found the chemical potential at 300 K, and averaged the number of open channels over the electrons' energies. The bulk's values are calculated likewise, along the same direction. The nominal diameter and cross-section are those of a cylinder that holds the conductor's atoms at the bulk's mean volume for an atom. The excess energy is at 0 K, over as much of the bulk crystal as its atoms make. 1 fΩ m² is 10⁻¹⁵ Ω m², and one quantum is 77.5 µS.", "structure_found_by": "Of the round cuts of about this diameter through the crystal, we took the one that breaks the fewest bonds for its girth and keeps near the formula, by a count of bonds and not by DFT. It keeps r²SCAN's bulk lattice along its axis, in the shortest repeat. PBEsol relaxed all its atoms, both as cut and from a shaken start with no symmetry. The shaken one ended no lower, to within 5 meV, so r²SCAN then relaxed the other. Longer repeats and other packings weren't searched, so it needn't be the lowest form, and a real wire might reconstruct or break up. r²SCAN's relaxation has 0.1 eV of smearing, and k-points that span 40 Å or more. With those it also tried a start with parallel moments and one with mixed signs. No moment of 0.1 μB stayed that lowers the cell by 3 meV, so the final runs start with no spin. r²SCAN was also searched again with its final run's settings, from parallel and mixed moments, and the lowest settled state is taken if it's over 3 meV lower, in that method alone and with no further relaxation.", "tests": "Our sums gave free electrons' exact conductance within 1% in one, two and three dimensions, but they can miscount at a node or a small gap, usually upwards, unless the mesh there is very fine. Several metals' bulk conductances are within about 1% of those that a second code, our DFT code, gave by another method, and CoSi's and CuAl2's within 3%. A finer mesh moved most tested bulks' by at most about 1%. In six wires, of Cu, Ru, Mo, NiAl, CoSi and NbAs, a cutoff of 600 eV, 5 Å more vacuum or denser k-points in the self-consistent run moved r²SCAN's conductance by at most 1.3%, its excess energy by 0.2% and its work function by 0.09 eV (2%). Two other settings matter more. ", "lab_check": "The conductance hasn't been checked against measurements. The work functions missed our check, on 24 clean faces of ten elements, in films of 1.5 nm or more, against Derry, Kern and Worth's recommended values (as arXiv:1902.07811 quotes them). On average r²SCAN's were 0.28 eV (5.9%) off, PBEsol's 0.20 eV (4.2%) and RPBE's 0.41 eV (8.7%), mostly too low, where our mark was 5%. Their changes between faces were 38 to 43% off, against a mark of 35%, though about 89% had the right sign.", "results": {"r²SCAN": {"ballistic_conductance_along": {"[110]": {"in_quanta_of_2e2_over_h": 4.83, "per_area_of_the_cross_section_per_fOhm_m2": 1.22, "the_bulk's_per_fOhm_m2": 0.551, "over_the_bulk's": 2.21, "quanta_with_the_chemical_potential_shifted_by_eV": {"-0.2": 5.01, "-0.1": 4.96, "+0.1": 4.16, "+0.2": 4.5}, "conductivity_over_the_bulk's_if_all_states_had_one_lifetime": 2.8}}, "density_of_states_at_the_chemical_potential_per_eV_and_atom_of_the_conductor": 0.321, "the_bulk's_density_of_states": 0.272, "work_function_eV": 4.92, "excess_energy_eV_per_atom": 0.878, "excess_energy_per_nominal_surface_J_m2": 1.69}, "PBEsol": {"lengths_scaled_by": 1.0016, "ballistic_conductance_along": {"[110]": {"in_quanta_of_2e2_over_h": 4.71, "per_area_of_the_cross_section_per_fOhm_m2": 1.18, "the_bulk's_per_fOhm_m2": 0.584, "over_the_bulk's": 2.03, "quanta_with_the_chemical_potential_shifted_by_eV": {"-0.2": 5.74, "-0.1": 4.92, "+0.1": 4.4, "+0.2": 4.69}, "conductivity_over_the_bulk's_if_all_states_had_one_lifetime": 2.52}}, "density_of_states_at_the_chemical_potential_per_eV_and_atom_of_the_conductor": 0.333, "the_bulk's_density_of_states": 0.29, "work_function_eV": 4.87, "excess_energy_eV_per_atom": 0.911, "excess_energy_per_nominal_surface_J_m2": 1.75}, "RPBE": {"lengths_scaled_by": 1.0172, "ballistic_conductance_along": {"[110]": {"in_quanta_of_2e2_over_h": 4.85, "per_area_of_the_cross_section_per_fOhm_m2": 1.18, "the_bulk's_per_fOhm_m2": 0.595, "over_the_bulk's": 1.99, "quanta_with_the_chemical_potential_shifted_by_eV": {"-0.2": 5.61, "-0.1": 4.98, "+0.1": 4.42, "+0.2": 4.69}, "conductivity_over_the_bulk's_if_all_states_had_one_lifetime": 2.34}}, "density_of_states_at_the_chemical_potential_per_eV_and_atom_of_the_conductor": 0.347, "the_bulk's_density_of_states": 0.3, "work_function_eV": 4.72, "excess_energy_eV_per_atom": 0.69, "excess_energy_per_nominal_surface_J_m2": 1.29}}, "agreement_on_the_conductance_per_area": {"[110]": {"range_across_methods_as_percent_of_their_mean": 3, "it_is": "above the bulk's in every method"}}, "inside_the_wire": {"about": "In r²SCAN. The shares of the conductance along [110] weigh each state by its projections on the atoms' spheres, which favour d orbitals.", "a_bond_joins_atoms_of_the_ideal_cut_within_A": 2.8, "percent_of_the_bulk's_bonds_lost": 36, "mean_change_in_a_bond's_length_percent": -2.6, "widest_distance_across_between_nuclei_A": 4.5, "percent_of_atoms_that_lost_a_bond": 100, "percent_of_the_conductance_on_those": 100}, "structure_in_r²SCAN": {"repeat_A": [[3.8064, 0.0, 0.0]], "currents'_directions": {"[110]": [1.0, 0.0, 0.0]}, "atoms_A": [["Si", 0.0, 4.855, 7.533], ["Ni", 0.0, 4.805, 5.28], ["Si", 0.0, 2.67, 5.989], ["Si", 1.903, 5.919, 5.941], ["Si", 1.903, 3.809, 4.582], ["Ni", 0.0, 2.715, 8.238], ["Ni", 1.903, 5.791, 8.194], ["Si", 1.903, 3.711, 9.067], ["Si", 1.903, 1.725, 7.531]]}, "run_times": ["r²SCAN relaxation of a bulk crystal, in VASP, 2 runs (3 atoms): 15 to 37 s each on 16 vCPUs (Intel Xeon).", "r²SCAN bands of a bulk crystal, in VASP (3 atoms): 272 s on 32 vCPUs (AMD EPYC).", "PBEsol relaxation of a bulk crystal, in VASP, 2 runs (3 atoms): 10 to 131 s each on 16 vCPUs (AMD EPYC, Intel Xeon).", "PBEsol bands of a bulk crystal, in VASP (3 atoms): 109 s on 32 vCPUs (AMD EPYC).", "RPBE relaxation of a bulk crystal, in VASP, 2 runs (3 atoms): 12 to 18 s each on 16 vCPUs (AMD EPYC).", "RPBE bands of a bulk crystal, in VASP (3 atoms): 127 s on 32 vCPUs (AMD EPYC).", "PBEsol relaxation of a wire, in VASP, 2 runs (9 atoms): 48 to 112 s each on 16 vCPUs (AMD EPYC).", "r²SCAN relaxation of a wire, in VASP (9 atoms): 206 s on 16 vCPUs (AMD EPYC).", "r²SCAN single point of a wire, in VASP, 4 runs (9 atoms): 150 to 278 s each on 16 vCPUs (AMD EPYC, Intel Xeon).", "r²SCAN bands of a wire, in VASP (9 atoms): 537 s on 16 vCPUs (AMD EPYC).", "r²SCAN single point of a bulk crystal, in VASP (3 atoms): 157 s on 16 vCPUs (Intel Xeon).", "PBEsol bands of a wire, in VASP (9 atoms): 290 s on 16 vCPUs (AMD EPYC).", "PBEsol single point of a bulk crystal, in VASP (3 atoms): 83 s on 16 vCPUs (AMD EPYC).", "RPBE bands of a wire, in VASP (9 atoms): 393 s on 16 vCPUs (AMD EPYC).", "RPBE single point of a bulk crystal, in VASP (3 atoms): 55 s on 16 vCPUs (AMD EPYC)."]}